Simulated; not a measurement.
{"conductor": "Hf (hcp)", "boundary": "(31-44) twin boundary", "disorientation_deg": 68, "series": ["The resistance of grain boundaries in Hf (hcp): twins by 180° about the boundary's normal", "The resistance of the (31-44) twin boundary in hcp conductors"], "method": "Landauer transmission at zero bias between two semi-infinite perfect crystals, from plane-wave PAW DFT in our DFT code, in r²SCAN, PBEsol, LAK (the meta-GGA of Lebeda, Aschebrock and Kümmel) and PBEsol+SOC (with spin–orbit coupling), all on one structure. The junction's potential comes from a slab of 168 atoms, with about 15 Å or more of each crystal, k-points that span 38 Å or more, a Gaussian smearing of 0.1 eV and no search for lower electronic states. Each crystal's potential comes from a bulk run of its own. The plane waves fade out smoothly around 330 eV in r²SCAN, 300 eV in PBEsol, 570 eV in LAK and 300 eV in PBEsol+SOC. The conductance per area, G, is averaged over the electrons' energies at 300 K, with the atoms at rest, and is summed over 510 inequivalent k-points in r²SCAN, which the program refined. With G₁ and G₂ the perfect crystals' ballistic conductances, the specific resistance is 1/G − (1/G₁ + 1/G₂)/2, a formula that takes the arriving electrons' directions to be randomised. 1 fΩ m² is 10⁻¹⁵ Ω m². In r²SCAN, PBEsol, LAK and PBEsol+SOC we left out the program's second self-consistent run, at 300 K and on refined k-points.", "structure_found_by": "The clean boundary is flat, ordered and at 0 K. 11,666 trials on interatomic potentials, ranked by the learned potential PET-MAD, proposed its forms. r²SCAN relaxed the best in a periodic bicrystal, whose boundaries are about 13 Å apart, and this is the lowest that ended soundly, or the simplest that ties with it. It was then set between two perfect crystals at r²SCAN's lattice, which were held at the offset of that bicrystal's grains, and r²SCAN relaxed the 25 Å between them again, in a slab with about 7 Å or more of each.", "tests": "On 15 ordered grain boundaries in 11 conductors, 25 Å of each crystal in the slab changed the resistance by at most 0.5%. Relaxing a region about 10 Å thicker around each of those boundaries changed its resistance by at most 2%. As a second code, SIESTA with TBtrans repeated 200 of our smaller ordered boundaries in PBEsol, on the same structures and by the same formula. Of those, 95 had a guest, and 183 were drawn at random. It gave no result on 2 more. Our DFT code's whole resistance differed from SIESTA's by a median 1.3%, and by at most 20%.", "lab_check": "This method missed its lab check. As a share of what measured polycrystals show for each boundary crossed, which is itself uncertain by up to twofold, the median resistance of clean coincidence boundaries was about 90% in Al, 20% in Cu and 20% in Ni. Against less certain measurements it was about 50% in Au and 80% in Mo. Aluminium's coherent twin resisted 9 times as much as in its one measurement, in each of two programs. Earlier studies by this method missed too, as real boundaries in bulk metals resisted more than the calculated ones.", "results": {"r²SCAN": {"specific_resistance_fOhm_m2": 2.3, "conductance_per_fOhm_m2": 0.2381, "perfect_crystal's_ballistic_conductance_per_fOhm_m2": 0.526, "percent_of_channels_reflected": 54.7, "program's_estimate_of_the_k_sum's_error_in_the_conductance_percent": 0.7}, "PBEsol": {"specific_resistance_fOhm_m2": 2.27, "conductance_per_fOhm_m2": 0.2423, "perfect_crystal's_ballistic_conductance_per_fOhm_m2": 0.54, "percent_of_channels_reflected": 55.1, "program's_estimate_of_the_k_sum's_error_in_the_conductance_percent": 0.8}, "LAK": {"specific_resistance_fOhm_m2": 2.4, "conductance_per_fOhm_m2": 0.2306, "perfect_crystal's_ballistic_conductance_per_fOhm_m2": 0.515, "percent_of_channels_reflected": 55.2, "program's_estimate_of_the_k_sum's_error_in_the_conductance_percent": 0.8}, "PBEsol+SOC": {"specific_resistance_fOhm_m2": 2.29, "conductance_per_fOhm_m2": 0.2387, "perfect_crystal's_ballistic_conductance_per_fOhm_m2": 0.528, "percent_of_channels_reflected": 54.8, "program's_estimate_of_the_k_sum's_error_in_the_conductance_percent": 0.8}}, "range_across_methods_as_percent_of_their_mean": 5.2, "resistivity_that_one_such_boundary_across_a_line_every_10_nm_would_add_uOhm_cm": {"r²SCAN": 23.0, "PBEsol": 22.7, "LAK": 24.0, "PBEsol+SOC": 22.9}, "copper_calculated_likewise": {"boundary": "Σ5 (210)[001] symmetric tilt boundary", "specific_resistance_fOhm_m2": {"r²SCAN": 0.142, "PBEsol": 0.14, "LAK": 0.146}, "this_boundary's_over_that": {"r²SCAN": 16, "PBEsol": 16, "LAK": 16}}, "the_boundary": {"about": "In r²SCAN, for the clean boundary in the periodic bicrystal. A bond joins atoms within 3.84 Å. An atom is disturbed if its neighbours lie, as a root mean square, over a tenth of the shortest bond from their places in either grain. The grains are distorted even in their middles, so the bicrystal's two boundaries interact. ", "lattice_constants_A": [3.198, 3.198, 5.047], "energy_J_m2": 0.994, "excess_volume_A3_per_A2": 0.11, "repeat's_area_A2": 68.1, "the_boundary's_plane_is": "no mirror or glide plane", "disturbed_atoms_per_nm2": 27.9, "net_bonds_missing_per_nm2": 2.9, "shortest_distances_A": {"bicrystal": {"Hf–Hf": 2.8}, "bulk": {"Hf–Hf": 3.13}}}, "its_electrons": {"method": "r²SCAN", "percent_reflected_at_0.15_eV_below_the_Fermi_level_at_it_and_0.15_eV_above": [54, 54, 59]}, "structure": {"repeat_in_the_plane_A": [[5.9747, 0.0, 0.0], [1.7123, 11.4045, 0.0]], "lower_crystal": {"fills_the_heights_below_A": 0.589, "vectors_A": [[-5.9747, 0.0, 0.0], [-1.7123, -11.4045, 0.0], [0.8561, 3.0111, 0.6562]], "atoms_A": [["Hf", 0.934, 4.699, 7.588], ["Hf", 3.065, 2.585, 6.713]]}, "atoms_between_A": [["Hf", 6.47, 9.701, 0.816], ["Hf", 3.483, 8.805, 1.019], ["Hf", 5.61, 1.303, 1.449], ["Hf", 2.621, 0.408, 1.673], ["Hf", 6.466, 4.319, 2.125], ["Hf", 3.482, 3.423, 2.338], ["Hf", 1.357, 7.329, 2.772], ["Hf", 4.344, 6.435, 2.998], ["Hf", 2.212, 10.332, 3.443], ["Hf", 5.194, 9.438, 3.663], ["Hf", 1.347, 1.942, 4.067], ["Hf", 4.331, 1.048, 4.27], ["Hf", 2.21, 4.955, 4.755], ["Hf", 5.192, 4.062, 4.983], ["Hf", 3.071, 7.969, 5.419], ["Hf", 6.067, 7.062, 5.601], ["Hf", 3.937, 10.995, 6.064], ["Hf", 6.912, 10.097, 6.3], ["Hf", 3.038, 2.557, 6.672], ["Hf", 6.012, 1.676, 6.875], ["Hf", 3.93, 5.612, 7.403], ["Hf", 0.929, 4.741, 7.617], ["Hf", 4.83, 8.593, 7.993], ["Hf", 1.828, 7.672, 8.274], ["Hf", 3.929, 0.24, 8.808], ["Hf", 2.664, 10.708, 8.869], ["Hf", 4.735, 3.204, 9.203], ["Hf", 1.694, 2.291, 9.447], ["Hf", 5.588, 6.273, 10.164], ["Hf", 2.609, 5.292, 10.234], ["Hf", 6.543, 9.286, 10.562], ["Hf", 3.583, 8.515, 10.744], ["Hf", 5.641, 0.721, 11.509], ["Hf", 3.32, 2.859, 11.778], ["Hf", 4.323, 11.245, 11.812], ["Hf", 6.327, 3.675, 11.857], ["Hf", 1.858, 7.047, 12.565], ["Hf", 5.458, 8.674, 13.176], ["Hf", 4.876, 5.836, 13.349], ["Hf", 2.275, 4.441, 13.921], ["Hf", 2.233, 10.01, 13.993], ["Hf", 1.409, 1.597, 14.062], ["Hf", 4.508, 2.455, 14.292], ["Hf", 5.219, 11.024, 14.903], ["Hf", 7.027, 7.139, 15.368], ["Hf", 4.044, 7.86, 15.628], ["Hf", 6.249, 4.143, 16.097], ["Hf", 3.282, 5.047, 16.457], ["Hf", 5.606, 1.045, 16.687], ["Hf", 2.607, 2.043, 16.832], ["Hf", 6.303, 9.416, 17.235], ["Hf", 3.333, 10.332, 17.379], ["Hf", 5.492, 6.462, 18.041], ["Hf", 2.469, 7.358, 18.237], ["Hf", 4.629, 3.42, 18.689], ["Hf", 1.613, 4.292, 18.905], ["Hf", 3.764, 0.407, 19.233], ["Hf", 0.805, 1.311, 19.512], ["Hf", 4.62, 8.852, 19.906], ["Hf", 1.634, 9.737, 20.105], ["Hf", 3.756, 5.808, 20.616], ["Hf", 6.734, 6.713, 20.854], ["Hf", 2.917, 2.78, 21.284], ["Hf", 5.895, 3.693, 21.496], ["Hf", 3.765, 11.185, 21.909], ["Hf", 5.046, 0.669, 22.104], ["Hf", 2.91, 8.193, 22.544], ["Hf", 5.899, 9.083, 22.776], ["Hf", 2.055, 5.171, 23.231], ["Hf", 5.034, 6.066, 23.455], ["Hf", 1.192, 2.15, 23.887], ["Hf", 4.178, 3.047, 24.11], ["Hf", 2.051, 10.555, 24.537], ["Hf", 3.328, 0.046, 24.751], ["Hf", 1.197, 7.545, 25.192], ["Hf", 4.183, 8.44, 25.402]], "upper_crystal": {"fills_the_heights_above_A": 25.63, "vectors_A": [[5.9747, 0.0, 0.0], [1.7123, 11.4045, 0.0], [-0.8561, -3.0111, 0.6562]], "atoms_A": [["Hf", 6.753, 6.705, 20.818], ["Hf", 4.622, 8.82, 19.943]]}}, "run_times": ["r²SCAN relaxation between two leads, in our DFT code (118 atoms): 612 s on 32 vCPUs (AMD EPYC 9755).", "r²SCAN transmission in our DFT code (168 atoms): 249 s on one H100.", "PBEsol transmission in our DFT code (168 atoms): 207 s on one H100.", "LAK transmission in our DFT code (168 atoms): 363 s on one H100.", "PBEsol+SOC transmission in our DFT code (168 atoms): 1,598 s on one H100."]}